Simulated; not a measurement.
{"material": "WSSe on MoSeS", "family": "stacked monolayers of transition-metal dichalcogenides", "design": {"first": "MoSeS", "second": "WSSe"}, "what": "The band offsets of one monolayer on another. The barrier for an electron is the second sheet's conduction edge less the first's, and for a hole the first's valence edge less the second's. Where a sheet's two faces are of different elements, the one named last faces the other sheet. A polar sheet's free structure may be given either way up. No sheet's stability was tested. Structures are Cartesian, in Å.", "method": "Each free sheet is relaxed in r²SCAN+rVV10 within its structure type, after a rough relaxation in PBEsol. Its band edges against the vacuum are HSE06's, with r²SCAN's shift by spin–orbit coupling. A slightly strained common cell, relaxed in r²SCAN+rVV10, adds the dipole that joining makes. It stands for a twisted or incommensurate stack, on which the spacing and binding depend. The sheets' mixing of states and screening of each other are left out, as are excitons, and an alloy is one ordered cell. All is in VASP, without spin polarisation.", "check_against_measurements": {"summary": "Five measured barriers for electrons, all between dichalcogenides of Mo, W or Pt, were missed by 0.07 eV on average, and the difference between two that share a sheet by 0.13 eV, against 0.29 for predicting no change. Three are differences of excitons' energies that neglect their binding, so are probably too small (Baranowski 2017, Catanzaro 2023, Zhao 2024), one is converted from a valence offset (Li 2021, with Goryca 2019's gaps), and the only one from tunnelling spectra was missed by 0.26 eV (Zhang 2025). No polar sheet, no sheet of Zr, Hf or Pd, and no gap or binding energy was checked.", "properties": {"barrier for electrons": {"bar": "missed, with only five measured junctions and four independent changes, where it asks for six of each (their error in a change was 0.13 eV, against 0.29 for predicting none)", "least_change_taken_as_resolved": "0.3 eV"}}, "failed": {"barrier for holes": "an error in a change of 1.12 eV, against a bar of 0.35 and 1.07 for predicting no change, mostly through three doubtful measurements among nine"}}, "first": {"name": "MoSeS", "formula": "MoSeS", "structure_type": "trigonal prisms, like MoS₂", "edges_against_the_facing_vacuum_eV": {"r2SCAN": {"valence": -6.197, "conduction": -4.538}, "HSE06": {"valence": -6.444, "conduction": -4.41}, "HSE06_with_spin_orbit_shift": {"valence": -6.354, "conduction": -4.416}}, "edges_in_this_cell's_zone": ["K", "K"], "gap_eV": 1.938, "least_direct_gap_eV": 1.938, "vacuum_rise_from_far_to_facing_side_eV": 0.748, "before_relaxing": {"symbols": ["S", "Mo", "Se"], "cell": [[3.1571, 0.0, 0.0], [-1.57855, 2.734129, 0.0], [0.0, 0.0, 17.374148]], "positions": [[-0.0, 1.822753, 7.0], [0.0, 0.0, 8.576602], [-0.0, 1.822753, 10.374148]]}, "relaxed": {"symbols": ["S", "Mo", "Se"], "cell": [[3.239897, 0.0, 0.0], [-1.619949, 2.805833, 0.0], [0.0, 0.0, 17.215508]], "positions": [[-0.0, 1.870555, 7.0], [-0.0, 0.0, 8.522285], [-0.0, 1.870555, 10.215508]]}}, "second": {"name": "WSSe", "formula": "WSeS", "structure_type": "trigonal prisms, like MoS₂", "edges_against_the_facing_vacuum_eV": {"r2SCAN": {"valence": -5.272, "conduction": -3.432}, "HSE06": {"valence": -5.459, "conduction": -3.272}, "HSE06_with_spin_orbit_shift": {"valence": -5.229, "conduction": -3.325}}, "edges_in_this_cell's_zone": ["K", "K"], "gap_eV": 1.904, "least_direct_gap_eV": 1.904, "vacuum_rise_from_far_to_facing_side_eV": -0.709, "before_relaxing": {"symbols": ["S", "W", "Se"], "cell": [[3.1702, 0.0, 0.0], [-1.5851, 2.745474, 0.0], [0.0, 0.0, 17.387262]], "positions": [[0.0, 1.830316, 7.0], [0.0, 0.0, 8.583144], [0.0, 1.830316, 10.387262]]}, "relaxed": {"symbols": ["S", "W", "Se"], "cell": [[3.237731, 0.0, 0.0], [-1.618866, 2.803957, 0.0], [0.0, 0.0, 17.230382]], "positions": [[-0.0, 1.869305, 7.0], [-0.0, 0.0, 8.529773], [-0.0, 1.869305, 10.230382]]}}, "alignment": "type II, with electrons in MoSeS and holes in WSSe, 0.90 eV apart", "barriers_from_first_into_second_eV": {"electron": 1.005, "hole": -1.039}, "stack": {"principal_strains": [[-0.0003, -0.0003], [0.0003, 0.0003]], "spacing_A": 3.488, "rigid_binding_meV_per_A2": 17.77, "rise_of_second_sheet_by_the_dipole_eV": -0.086, "before_relaxing": {"symbols": ["S", "Mo", "Se", "S", "Mo", "Se", "S", "Mo", "Se", "S", "Mo", "Se", "S", "Mo", "Se", "S", "Mo", "Se", "S", "Mo", "Se", "S", "W", "Se", "S", "W", "Se", "S", "W", "Se", "S", "W", "Se", "S", "W", "Se", "S", "W", "Se", "S", "W", "Se"], "cell": [[8.569096, 0.0, 0.0], [-4.284548, 7.421056, 0.0], [0.0, 0.0, 23.78489]], "positions": [[3.67247, 0.706768, 10.215508], [5.508705, 1.060151, 8.693223], [3.67247, 0.706768, 7.0], [3.060392, 3.88722, 10.215508], [4.896626, 4.240603, 8.693223], [3.060392, 3.88722, 7.0], [0.612079, 1.766918, 10.215508], [2.448313, 2.120302, 8.693223], [0.612079, 1.766918, 7.0], [2.448313, 7.067673, 10.215508], [0.0, 0.0, 8.693223], [2.448313, 7.067673, 7.0], [0.0, 4.947371, 10.215508], [1.836235, 5.300754, 8.693223], [0.0, 4.947371, 7.0], [6.120783, 2.827069, 10.215508], [-0.612078, 3.180452, 8.693223], [6.120783, 2.827069, 7.0], [-3.060391, 6.007522, 10.215508], [-1.224157, 6.360905, 8.693223], [-3.060391, 6.007522, 7.0], [5.206626, 0.876767, 16.78489], [6.430783, 2.290302, 15.255117], [5.206626, 0.876767, 13.554508], [2.758313, 2.997069, 16.78489], [3.98247, 4.410603, 15.255117], [2.758313, 2.997069, 13.554508], [-2.138314, 7.237672, 16.78489], [3.370391, 1.230151, 15.255117], [-2.138314, 7.237672, 13.554508], [0.31, 5.11737, 16.78489], [1.534157, 6.530905, 15.255117], [0.31, 5.11737, 13.554508], [-0.302079, 1.936918, 16.78489], [0.922078, 3.350452, 15.255117], [-0.302079, 1.936918, 13.554508], [3.370391, 6.177521, 16.78489], [0.31, 0.17, 15.255117], [3.370391, 6.177521, 13.554508], [5.818704, 4.05722, 16.78489], [-1.526235, 5.470754, 15.255117], [5.818704, 4.05722, 13.554508]]}, "relaxed": {"symbols": ["S", "Mo", "Se", "S", "Mo", "Se", "S", "Mo", "Se", "S", "Mo", "Se", "S", "Mo", "Se", "S", "Mo", "Se", "S", "Mo", "Se", "S", "W", "Se", "S", "W", "Se", "S", "W", "Se", "S", "W", "Se", "S", "W", "Se", "S", "W", "Se", "S", "W", "Se"], "cell": [[8.569096, 0.0, 0.0], [-4.284548, 7.421056, 0.0], [0.0, 0.0, 23.936122]], "positions": [[3.672618, 0.708451, 10.21889], [5.50848, 1.059931, 8.693526], [3.672632, 0.706886, 7.000177], [3.062267, 3.889002, 10.215395], [4.897316, 4.240689, 8.694127], [3.060426, 3.887055, 7.000009], [0.615058, 1.766079, 10.215174], [2.448748, 2.120739, 8.693763], [0.611857, 1.766903, 7.0], [2.44702, 7.069414, 10.217488], [6e-06, -0.000245, 8.69475], [2.448578, 7.067336, 7.000127], [-0.001896, 4.946267, 10.212453], [1.83638, 5.301005, 8.694027], [0.000102, 4.947375, 7.000705], [6.120266, 2.824158, 10.217922], [-0.612136, 3.17972, 8.693825], [6.120764, 2.827292, 7.000117], [-3.061422, 6.007033, 10.218468], [-1.224646, 6.361431, 8.694347], [-3.060212, 6.0078, 7.000218], [5.206398, 0.877456, 16.935327], [6.430131, 2.291106, 15.405448], [5.20753, 0.877494, 13.701729], [2.758128, 2.995859, 16.93545], [3.982569, 4.409991, 15.405092], [2.757722, 2.993958, 13.70472], [-2.138249, 7.237757, 16.935702], [3.370665, 1.229453, 15.405182], [-2.137603, 7.238866, 13.702753], [0.30959, 5.117088, 16.936122], [1.534792, 6.531371, 15.405796], [0.311828, 5.118518, 13.708675], [-0.302175, 1.937559, 16.93567], [0.921843, 3.350278, 15.406216], [-0.305342, 1.937646, 13.705642], [3.3703, 6.177111, 16.934844], [0.309764, 0.169711, 15.405026], [3.371307, 6.1759, 13.702803], [5.818765, 4.057696, 16.936083], [-1.526572, 5.471118, 15.405937], [5.818265, 4.058235, 13.703366]]}}, "run_times": ["r²SCAN+rVV10 relaxation of a free sheet in VASP, on 10×10 k-points, 2 runs (3 atoms): 259 to 328 s each on 16 vCPUs (AMD EPYC, Intel Xeon).", "r²SCAN and HSE06 bands of a free sheet in VASP, on 18×18 k-points, 2 runs (3 atoms): 279 to 591 s each on 16 vCPUs (AMD EPYC, Intel Xeon).", "r²SCAN bands of a free sheet with spin–orbit coupling in VASP, on 36×36 k-points, 2 runs (3 atoms): 435 to 524 s each on 16 vCPUs (AMD EPYC, Intel Xeon).", "r²SCAN+rVV10 search for the stack's spacing in VASP, on 3×3 k-points (42 atoms): 1,778 s on 16 vCPUs (Intel Xeon).", "r²SCAN+rVV10 relaxation of the stack in VASP, on 3×3 k-points (42 atoms): 1,259 s on 16 vCPUs (AMD EPYC).", "r²SCAN+rVV10 energy and dipole of the stack in VASP, on 3×3 k-points (42 atoms): 638 s on 16 vCPUs (AMD EPYC).", "r²SCAN+rVV10 energy and dipole of the stack's lower sheet in VASP, on 3×3 k-points (21 atoms): 424 s on 16 vCPUs (AMD EPYC).", "r²SCAN+rVV10 energy and dipole of the stack's upper sheet in VASP, on 3×3 k-points (21 atoms): 386 s on 16 vCPUs (AMD EPYC)."]}